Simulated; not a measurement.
{"material": "amorphous Ge₁₈As₉Te₇₃", "family": "infrared chalcogenide glasses", "design": {"base": "Te", "second": "Ge", "second_percent": 18, "third": "As", "third_percent": 9, "fourth": null, "fourth_percent": 0}, "nominal_atomic_percent": {"As": 9.0, "Ge": 18.0, "Te": 73.0}, "method": "One cell of this glass, which learned potentials quenched from the melt and DFT then relaxed. One cell's values scatter about the glass's. The melts were cooled under a load, which was chosen to bring six trial glasses near their measured densities. So fast a quench leaves more disorder than a real glass has, and the composition may really crystallise or unmix. VASP then calculated the cells in r²SCAN+rVV10 at one k-point, without spin. A cell counts as relaxed if no force is over 0.15 eV/Å. A learned potential proposes how the ions follow a strain or a field, and directions in which it slides are pinned. That can leave one cell's modulus a fifth too high. The moduli are Voigt's averages, an upper bound. Neighbours are counted within 0.4 Å of the sum of their covalent radii but not across four-membered rings, and their means are over the atoms. The mean bond length averages each kind of bond's median. The formation energy is from the elements' crystals and molecules, whose runs had their own cutoff and k-meshes, with no correction. The electrons' responses are plain r²SCAN's. The spectrum is of independent electrons on a finer mesh, with the empty bands raised by HSE06's shift. Tauc's line is fitted where α is 100,000 to 400,000 per cm. The index is at 1550 nm, from that spectrum alone. The index leaves out the defects' absorption, below the Tauc gap or under 0.25 eV in r²SCAN. A nearly gapless cell's index can be a fifth from the others'.", "check_against_measurements": {"summary": "Against measurements on chalcogenide films and glasses, this method's mean error, and its root-mean-square error in a change, were: density 3% low and 4% (32 cases, and 1 with no value); Young's modulus 14% low and 20% (32 cases); index 7% high and 11% (18 cases); dielectric constant κ 4% high and 24% (8 cases, and 2 with no value); Tauc gap 22% low and 29% (27 cases). Over amorphous materials of all sorts, they were 1% high and 2% for 50 bond lengths, and 1% high and 13% for 53 coordination numbers. Between like materials the Tauc gap did no better than predicting no change. There were too few cases to judge dielectric constant κ. No formation energy or thermal conductivity was compared.", "properties": {"density": {"bar": "met", "least_change_taken_as_resolved": "10%"}, "Young's modulus": {"bar": "missed, with an error in a change of 20%, against a bar of 13% and 44% for predicting no change", "least_change_taken_as_resolved": "22%"}, "refractive index": {"bar": "missed, with an error in a change of 11%, against a bar of 3.5% and 22% for predicting no change", "least_change_taken_as_resolved": "13%"}, "mean bond length": {"bar": "missed, with an error in a change of 2.7% among films, against a bar of 2% and 22% for predicting no change", "least_change_taken_as_resolved": "4%"}, "mean coordination number": {"bar": "missed, with an error in a change of 13% (15% among films), against a bar of 10% and 69% for predicting no change", "least_change_taken_as_resolved": "17%"}}, "failed": {"Tauc gap, between like materials": "an error in a change of 29%, against a bar of 9% and 24% for predicting no change"}}, "atoms_in_the_cell": {"As": 10, "Ge": 18, "Te": 74}, "density_g_per_cm3": 5.41, "youngs_modulus_gpa": 19.842, "mean_coordination": 2.549, "mean_bond_length_angstrom": 2.67, "formation_energy_ev_per_atom": 0.077, "bulk_modulus_gpa": 17.031, "shear_modulus_gpa": 7.597, "failures": [], "structure_from_the_learned_potential": {"cubic_cell_side_angstrom": 15.119, "positions_angstrom": {"As": [[6.762, 8.579, 7.092], [13.29, 4.761, 1.295], [6.225, 2.579, 11.528], [11.585, 3.519, 14.975], [11.433, 14.094, 3.888], [7.042, 3.333, 8.467], [13.012, 3.976, 12.995], [5.353, 13.725, 3.701], [5.121, 6.766, 6.663], [13.997, 0.532, 6.979]], "Ge": [[1.25, 11.037, 11.444], [5.646, 13.943, 10.162], [12.355, 10.878, 5.244], [0.346, 4.738, 4.845], [1.83, 7.99, 9.311], [12.658, 12.274, 11.753], [5.812, 8.665, 2.003], [0.73, 6.897, 7.463], [2.631, 8.537, 0.136], [15.029, 8.546, 5.82], [12.041, 7.114, 4.681], [15.071, 9.186, 12.4], [14.389, 12.232, 5.618], [4.272, 5.939, 3.155], [3.97, 1.974, 12.312], [1.499, 11.877, 14.94], [5.85, 15.103, 7.828], [9.021, 12.205, 10.325]], "Te": [[12.511, 11.701, 0.545], [3.25, 10.589, 1.551], [5.917, 5.105, 12.003], [1.412, 10.525, 8.92], [12.829, 9.169, 7.117], [6.822, 6.138, 2.747], [10.514, 12.576, 5.805], [10.171, 1.58, 12.664], [10.158, 8.554, 9.342], [8.301, 1.058, 8.529], [9.78, 3.706, 10.886], [4.619, 2.339, 8.038], [3.649, 11.203, 12.506], [12.643, 9.68, 11.714], [4.317, 7.258, 9.247], [1.367, 1.045, 14.917], [8.002, 6.977, 8.767], [13.787, 5.698, 8.439], [3.863, 8.067, 4.666], [6.793, 0.114, 5.219], [1.256, 10.663, 5.04], [1.22, 2.966, 3.159], [3.867, 8.48, 12.936], [13.645, 2.066, 9.726], [2.234, 5.053, 6.565], [7.207, 4.04, 5.895], [5.425, 11.366, 9.583], [8.963, 13.466, 1.92], [6.969, 4.001, 0.455], [2.122, 3.543, 11.315], [9.212, 1.09, 1.577], [11.9, 7.775, 0.099], [7.675, 13.824, 11.906], [7.338, 10.407, 3.487], [0.461, 6.911, 11.268], [14.481, 13.232, 8.02], [9.096, 9.883, 11.549], [5.041, 11.737, 5.385], [9.695, 5.274, 5.965], [14.642, 7.03, 3.638], [14.688, 13.107, 1.355], [12.596, 1.12, 0.391], [11.372, 13.05, 9.616], [11.675, 9.413, 3.202], [3.133, 14.007, 0.217], [2.903, 14.604, 3.216], [3.71, 2.528, 14.851], [13.342, 4.0, 6.147], [15.111, 4.374, 14.523], [7.187, 11.281, 13.686], [7.704, 12.06, 8.076], [13.229, 1.006, 12.287], [3.509, 13.391, 7.3], [10.484, 1.243, 4.783], [7.221, 8.52, 14.682], [3.5, 14.589, 11.595], [11.367, 0.963, 7.393], [11.896, 6.474, 12.78], [8.521, 8.513, 5.158], [13.404, 2.58, 2.818], [6.511, 12.753, 0.839], [2.41, 0.389, 5.946], [9.364, 7.368, 1.14], [8.711, 5.666, 12.497], [6.725, 2.087, 2.532], [4.022, 3.511, 4.0], [1.248, 1.889, 9.31], [15.091, 13.277, 11.88], [10.522, 5.182, 3.25], [11.237, 13.203, 13.735], [7.369, 1.724, 13.755], [2.864, 6.088, 0.967], [14.126, 14.595, 4.427], [0.031, 8.851, 14.965]]}}, "structure_relaxed_by_dft": {"cubic_cell_side_angstrom": 15.226, "positions_angstrom": {"As": [[6.802, 8.646, 7.098], [13.799, 5.085, 0.83], [6.204, 2.635, 11.574], [11.977, 4.362, 14.514], [11.517, 14.103, 3.787], [7.041, 3.414, 8.549], [13.644, 3.783, 12.733], [5.445, 13.83, 3.737], [5.104, 6.816, 6.805], [14.083, 0.462, 6.81]], "Ge": [[1.283, 11.158, 11.569], [5.753, 14.09, 10.3], [12.436, 10.847, 5.274], [0.241, 4.66, 4.978], [1.869, 8.092, 9.352], [12.808, 12.411, 11.961], [5.742, 8.682, 2.088], [0.778, 6.875, 7.555], [2.661, 8.507, 0.072], [15.093, 8.476, 5.9], [12.069, 7.063, 4.75], [0.03, 9.269, 12.54], [14.476, 12.207, 5.639], [4.298, 5.907, 3.199], [3.937, 1.986, 12.361], [1.526, 11.84, 15.123], [5.926, 0.029, 7.948], [9.139, 12.287, 10.468]], "Te": [[12.574, 11.694, 0.7], [3.317, 10.481, 1.566], [5.826, 5.158, 11.969], [1.367, 10.637, 9.035], [12.926, 9.198, 7.222], [6.898, 6.107, 2.86], [10.596, 12.586, 5.737], [9.947, 1.84, 12.995], [10.173, 8.683, 9.46], [8.339, 1.161, 8.557], [9.697, 3.766, 11.026], [4.622, 2.339, 8.22], [3.687, 11.341, 12.611], [12.863, 9.816, 11.763], [4.386, 7.563, 9.379], [1.422, 0.959, 15.132], [8.018, 7.098, 8.84], [13.979, 5.717, 8.712], [3.908, 8.066, 4.703], [6.79, 0.127, 5.344], [1.244, 10.574, 5.155], [1.03, 2.976, 3.144], [3.85, 8.592, 12.913], [13.614, 1.79, 9.818], [2.243, 5.007, 6.572], [7.055, 4.286, 6.01], [5.554, 11.514, 9.706], [9.032, 13.619, 1.965], [6.974, 4.118, 0.632], [2.035, 3.504, 11.299], [9.434, 1.096, 1.457], [11.459, 8.487, 14.908], [7.802, 13.947, 12.051], [7.353, 10.446, 3.481], [0.489, 7.024, 11.307], [14.62, 13.365, 7.97], [9.181, 9.963, 11.717], [5.134, 11.856, 5.447], [9.662, 5.299, 6.109], [14.678, 6.917, 3.744], [14.872, 12.87, 1.572], [12.777, 0.889, 0.648], [11.501, 13.159, 9.81], [11.969, 9.372, 3.201], [3.166, 13.98, 0.298], [2.975, 14.687, 3.275], [3.793, 2.428, 14.94], [13.41, 4.045, 6.453], [0.419, 4.098, 14.435], [7.169, 11.488, 13.768], [7.832, 12.156, 8.197], [13.26, 1.212, 12.572], [3.623, 13.512, 7.375], [10.695, 1.213, 4.648], [7.044, 8.571, 14.772], [3.597, 14.671, 11.739], [11.472, 0.766, 7.264], [11.724, 6.504, 12.983], [8.538, 8.524, 5.131], [13.253, 2.979, 2.39], [6.583, 12.936, 0.837], [2.632, 0.453, 6.032], [9.256, 7.656, 1.061], [8.579, 5.795, 12.547], [6.93, 2.12, 2.577], [3.953, 3.39, 3.776], [1.114, 1.735, 9.4], [0.013, 13.392, 12.027], [10.479, 5.205, 3.414], [11.454, 13.356, 14.0], [7.213, 1.755, 13.878], [3.069, 6.08, 0.899], [14.219, 14.528, 4.34], [0.06, 8.689, 15.065]]}}, "run_times": ["melt and quench on a learned NEP in LAMMPS, and an anneal on PET-MAD-S 1.6, 6 runs (97 to 102 atoms): 706 to 1,579 s each on 4 vCPUs (AMD EPYC, Intel Xeon).", "r²SCAN+rVV10 relaxation in VASP, 6 runs (97 to 102 atoms): 1,067 to 2,836 s each on 16 vCPUs (AMD EPYC, Intel Xeon).", "r²SCAN response to a field in VASP, 3 runs (97 to 102 atoms): 2,185 to 7,547 s each on 16 vCPUs (AMD EPYC, Intel Xeon).", "r²SCAN+rVV10 elastic constants in VASP, 6 runs (97 to 102 atoms): 783 to 1,261 s each on 16 vCPUs (AMD EPYC, Intel Xeon).", "HSE06 levels in VASP, 4 runs (97 to 102 atoms): 203 to 352 s each on 16 vCPUs (AMD EPYC, Intel Xeon).", "r²SCAN optical spectrum in VASP, 4 runs (97 to 102 atoms): 565 to 799 s each on 16 vCPUs (AMD EPYC, Intel Xeon).", "r²SCAN+rVV10 force constants in VASP, 2 runs (102 atoms): 813 to 1,232 s each on 16 vCPUs (AMD EPYC).", "r²SCAN response to a field in VASP, with no result: 8,892 s on 16 vCPUs (AMD EPYC)."]}